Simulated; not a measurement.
{"formula": "Sc3Ni8Sn", "space_group": "P3m1", "property": "relaxed structure and formation energy", "method": {"name": "r²SCAN", "program": "dft", "known_error": "On magnetic metals in our tests, it missed measured formation enthalpies by 0.08 eV per atom and volumes by 2% on average. Its competing phases and elements may have used any of our builds. Put on one zero, their energies agreed within 0.13 meV per atom in nine of ten, but about one magnetic run in fifty ended in another state."}, "notes": ["A learned potential took the relaxation's first steps, and DFT finished it. No distortion of lower symmetry was looked for, except any that an order of spins or orbitals brings, so the crystal may be unstable against one.", "The values with spin–orbit coupling rest on a further run, with no atom moved and the spins started along c. All the others leave it out.", "The hull is built from a list of measured and predicted phases of these elements, in the same method. Most of those were relaxed by a learned potential and then loosely by DFT, which in a few left the potential's cell as it was.", "In our tests the cohesive energies of 22 transition metals missed by 0.4 eV per atom on average, and a compound carries its elements' errors in proportion.", "The states at the Fermi level are averaged over about 0.1 eV.", "A label such as Sc1 counts that element's sites, in the structure's order.", "The formation energy is relative to hcp Sc (ferromagnetic in r²SCAN, unlike the real metal; the moments lower that metal by about 40 meV per Sc atom), ferromagnetic fcc Ni and grey Sn.", "r²SCAN puts grey tin, the reference for Sn, about 0.1 eV per atom too far below white tin, the metal (against the real difference in Mehl et al., arXiv:2010.07168). So a metal's formation energy can be about 0.1 eV too high for each Sn atom, as our fit to measured intermetallics also finds, with a wide scatter. That changes its energy above the hull only where elemental Sn is a competing phase."], "caution": "Some of these results are doubtful; see the notes after them.", "structure": {"cell": {"a": 4.854, "c": 7.894}, "sites": [["Sc", "1a", 0, 0, 0], ["Sc", "1a", 0, 0, 0.3782], ["Sc", "1b", "1/3", "2/3", 0.52], ["Ni", "1c", "2/3", "1/3", 0.4369], ["Ni", "1c", "2/3", "1/3", 0.9415], ["Ni", "3d", 0.499, 0.501, 0.1935], ["Ni", "3d", 0.8336, 0.1664, 0.6892], ["Sn", "1b", "1/3", "2/3", 0.8885]], "relaxed_in": "r²SCAN", "before_relaxation": {"source": "a calculated one from the Alexandria database", "space_group": "P3m1", "cell": {"a": 4.898, "c": 7.982}, "sites": [["Sc", "1a", 0, 0, 0], ["Sc", "1a", 0, 0, 0.3797], ["Sc", "1b", "1/3", "2/3", 0.5209], ["Ni", "1c", "2/3", "1/3", 0.4378], ["Ni", "1c", "2/3", "1/3", 0.943], ["Ni", "3d", 0.4986, 0.5014, 0.1947], ["Ni", "3d", 0.834, 0.166, 0.6897], ["Sn", "1b", "1/3", "2/3", 0.8888]]}}, "values": {"formation_energy_eV_per_atom": -0.424, "energy_above_hull_meV_per_atom": 23, "cohesive_energy_eV_per_atom": 4.8, "band_gap_eV": 0.0, "states_at_fermi_level_per_eV_per_atom": 0.66, "unenhanced_sommerfeld_coefficient_mJ_per_K2_per_mol_of_atoms": 1.55, "density_g_per_cm3": 7.46, "volume_Å3_per_atom": 13.42, "magnetic_order": "antiferromagnetic", "kind_of_order_is_decided_in_this_method": false, "net_moment_μB_per_formula_unit": 0.0, "formation_energy_with_spin_orbit_eV_per_atom": -0.424, "band_gap_with_spin_orbit_eV": 0.0, "states_at_fermi_level_with_spin_orbit_per_eV_per_atom": 0.66, "dimensions_of_bonding": 3, "is_polar": true, "nearest_neighbours_Å": {"Ni–Ni": 2.38, "Sc–Ni": 2.77, "Ni–Sn": 2.78}, "neighbours": {"Sc1": "12 Ni (3 at 2.82, 3 at 2.84 and 6 at 2.87 Å), 3 Sn at 2.94 Å and 1 Sc at 2.99 Å", "Sc2": "12 Ni (9 at 2.83 and 3 at 2.84 Å) and 4 Sc (1 at 2.99 and 3 at 3.02 Å)", "Sc3": "12 Ni (6 at 2.77, 3 at 2.88 and 3 at 2.93 Å), 1 Sn at 2.91 Å and 3 Sc at 3.02 Å", "Ni1": "6 Ni (3 at 2.38 and 3 at 2.44 Å) and 6 Sc (3 at 2.84 and 3 at 2.88 Å) [icosahedron]", "Ni2": "6 Ni at 2.44 Å, 3 Sn at 2.83 Å and 3 Sc at 2.84 Å [icosahedron]", "Ni3": "6 Ni (1 at 2.38, 2 at 2.41 and 3 at 2.44 Å), 1 Sn at 2.78 Å and 5 Sc (2 at 2.83, 2 at 2.87 and 1 at 2.93 Å) [icosahedron]", "Ni4": "6 Ni (2 at 2.42, 2 at 2.43 and 2 at 2.44 Å), 4 Sc (2 at 2.77, 1 at 2.82 and 1 at 2.83 Å) and 2 Sn at 2.89 Å [icosahedron]", "Sn": "12 Ni (3 at 2.78, 3 at 2.83 and 6 at 2.89 Å) and 4 Sc (1 at 2.91 and 3 at 2.94 Å)"}, "lowest_mixture_of_other_formulas": [{"formula": "ScNi3", "space_group": "R-3m", "share_of_atoms": 0.667, "formation_energy_eV_per_atom": -0.401, "structure_is_by_analogy": true}, {"formula": "Sc3Ni4Sn3", "space_group": "P3m1", "share_of_atoms": 0.208, "formation_energy_eV_per_atom": -0.634, "structure_is_from": "our own calculations"}, {"formula": "ScNi4Sn", "space_group": "F-43m", "share_of_atoms": 0.125, "formation_energy_eV_per_atom": -0.379, "structure_is_from": "the Materials Project"}], "energy_above_that_mixture_meV_per_atom": 23}, "notes_on_the_results": {"notes": ["Another structure of this formula, one from Alexandria in space group R3m, lies 12 meV per atom below the crystal. That structure has a formation energy of −0.436 eV per atom and 13.4 Å³ per atom, and is listed with 12 atoms in its primitive cell. On its own mesh of k-points, that structure's gap is zero in r²SCAN.", "The magnetic order is undecided, since the lowest states are too close to rank with confidence. DFT often gives a metal weak moments that the real one lacks, so this one's may not be real."]}, "run_times": {"relaxation_and_ground_state": ["The learned potential PET-OMat, first guess at the structure, which DFT may not use (12 atoms): 9 s on 4 vCPUs (Intel Xeon).", "r²SCAN single point, 4 runs (12 atoms): from 26 s (243 k-points, light settings) to 65 s (288 k-points, spin-polarised, light settings) on 4 vCPUs (Intel Xeon), summing to 2.9 min.", "r²SCAN single point, 8 runs (spin-polarised): from 30 s (12 atoms, 243 k-points, light settings) to 4.1 min (24 atoms, 144 k-points, light settings) on 16 vCPUs, summing to 12 min.", "r²SCAN relaxation (12 atoms, 288 k-points, spin-polarised, 6 steps): 41 s on 16 vCPUs (Intel Xeon).", "r²SCAN single point with band energies (24 atoms, 400 k-points, bands at 116 k-points, spin-polarised): 64 s on 16 vCPUs (AMD EPYC).", "r²SCAN single point with density of states (24 atoms, 72 k-points, 576-point k-mesh for the density of states, spin-polarised): 63 s on 16 vCPUs (Intel Xeon).", "r²SCAN+SOC single point with density of states (24 atoms, 72 k-points, 576-point k-mesh for the density of states): 2.5 min on 16 vCPUs (Intel Xeon).", "Together these used 4.9 vCPU-hours."]}}